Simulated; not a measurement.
{"formula": "Y8C3OS3", "space_group": "R-3m", "property": "plasma frequency and Fermi velocity", "method": {"name": "r²SCAN", "program": "The DFT code and BoltzTraP2 26.3.1", "known_error": "In our tests on 28 metals, its plasma frequencies missed the measured ones by 13% in the median and were mostly too high, most of all in the magnets Fe and FeSn, at 1.7 and 2.6 times the measured."}, "notes": ["BoltzTraP2 interpolated the bands from 85 irreducible k-points. The sums over the Fermi surface are at 300 K, without spin–orbit coupling. The plasma frequency is Drude's, unscreened. All electrons are taken to have one mean free path λ, which isn't calculated. Correlations that make electrons heavier are left out."], "values": {"plasma_frequency_eV": 2.87, "rms_fermi_velocity_1e5_m_per_s": 4.33, "resistivity_times_mean_free_path_1e-16_ohm_m2": 28.4, "lowest_plasma_frequency_eV": 2.57, "highest_plasma_frequency_eV": 3.01, "resistivity_times_mean_free_path_along_best_axis_1e-16_ohm_m2": 25.8, "resistivity_times_mean_free_path_along_worst_axis_1e-16_ohm_m2": 35.3}, "structure": {"cell": {"a": 7.346, "c": 18.747}, "sites": [["Y", "6c", 0, 0, 0.238], ["Y", "18h", 0.1628, 0.8372, 0.0949], ["C", "9d", 0.5, 0, 0.5], ["O", "3b", 0, 0, 0.5], ["S", "9e", 0.5, 0, 0]], "relaxed_in": "r²SCAN", "starting_structure": "a calculated one from the Alexandria database"}, "ground_state": {"method": "r²SCAN", "program": "dft", "energy_above_hull_meV_per_atom": 34, "magnetic_order": "none"}, "notes_on_the_results": {"notes": ["The plasma frequency is 3.01 eV in the ab plane and 2.57 along c, with a root mean square of 2.87. On their own k-mesh, these sums have 0.33 states per eV and atom at the Fermi level.", "The resistivity times λ is 25.8 × 10⁻¹⁶ Ω m² in the ab plane and 35.3 along c, with a harmonic mean of 28.4."]}, "run_times": {"this_property": ["r²SCAN single point with band energies, 3 runs (15 atoms, 196 k-points): from 8 s (bands at 85 k-points) to 27 s (bands at 320 k-points) on 16 vCPUs (AMD EPYC), summing to 44 s.", "BoltzTraP2, band interpolation and Boltzmann transport, 2 runs (15 atoms, 3 bands): 3 s (40 irreducible k-points) and 3 s (85 irreducible k-points) on 4 vCPUs (AMD EPYC).", "Together these used 12 vCPU-minutes."]}}